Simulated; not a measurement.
{"formula": "Na3NpSn2Te6", "space_group": "C2/m", "property": "band gap", "method": {"name": "HSE06, without phonons or spin–orbit coupling", "program": "dft", "known_error": "In our tests HSE06 left no gap in two magnets that are measured to have one of about 1 eV or more."}, "notes": ["The calculation keeps the crystal's symmetry, so it could miss a gap that needs orbitals or charges to order, or atoms to pair.", "The remaining notes are on the crystal's structure and ground state.", "A partly filled 5f shell has several states in r²SCAN, and a calculation can end in one that is up to 0.1 eV per atom above the lowest, with another gap and another ranking of the magnetic orders. In our tests, r²SCAN's volumes for metals with moments on uranium, plutonium or americium ran from 6% too small to 15% too large.", "The ground state's moments on neptunium are the spins alone, without the orbital moments that spin–orbit coupling brings. The real moments on neptunium, and their order, may be quite different, and in many such metals they vanish.", "DFT can miss strong correlation in the 5f bands of neptunium, so the real states at the Fermi level may be quite different.", "r²SCAN+rVV10 can give a metal moments that are too large, or that the real one lacks, and can choose the wrong order."], "values": {"band_gap_eV": 0.0}, "structure": {"cell": {"a": 7.723, "b": 13.339, "c": 7.767, "beta": 109.27}, "sites": [["Na", "2a", 0, 0, 0], ["Na", "4g", 0, 0.3281, 0], ["Np", "2d", 0, 0.5, 0.5], ["Sn", "4h", 0, 0.1654, 0.5], ["Te", "4i", 0.2521, 0, 0.7357], ["Te", "8j", 0.2411, 0.3363, 0.734]], "relaxed_in": "r²SCAN+rVV10", "starting_structure": "a calculated one from the Alexandria database"}, "ground_state": {"method": "r²SCAN+rVV10", "program": "dft", "energy_above_hull_meV_per_atom": 22, "band_gap_eV": 0.0, "band_gap_with_spin_orbit_eV": 0.0, "magnetic_order": "antiferromagnetic"}, "run_times": {"this_property": ["HSE06 single point with band energies, 2 runs (24 atoms, 18 k-points, bands at 7 k-points, spin-polarised): 32 to 83 min each on 32 vCPUs (Intel Xeon).", "PBEsol+U single point, with its SCF unconverged (24 atoms, 4 k-points, spin-polarised): 3.5 min on 4 vCPUs (Intel Xeon).", "PBEsol+U single point, 3 runs (24 atoms, 4 k-points, spin-polarised): 46 s to 4.1 min each on 4 vCPUs (Intel Xeon), summing to 6.3 min.", "PBEsol+U search for the lowest filling of the orbitals (24 atoms, 4 k-points, spin-polarised, light settings): 8.9 min on 4 vCPUs (Intel Xeon).", "Together these used 62 vCPU-hours."]}}